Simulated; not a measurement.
{"molecule": "Y(NMe2)2(OH)", "what": "The cross section and rate for the ionisation of bis(dimethylamido)(hydroxo)yttrium by electrons, with its polarisability, in the gas", "formula": "C4H13N2OY", "ligands": {"NMe2": "dimethylamido", "OH": "hydroxo"}, "about": "Each species is calculated as one molecule in vacuum, in its lowest form found. Molecules are chosen to fill series, and some have never been made.", "series": ["The ions of M(NMe2)2(OH), in the gas", "The ions of Y(OH)X2, in the gas", "The ions of Y(NMe2)2X, in the gas", "The ions of Y(NMe2)₃₋ₙ(OH)ₙ, in the gas"], "method": {"structure": "The lowest form found of the neutral, a singlet, from starts that the learned potential OrbMol-v2 proposed. It was relaxed in ωB97X-D3(BJ), in PySCF.", "cross_section": "The binary-encounter-Bethe (BEB) model of Kim and Rudd (Phys. Rev. A 50, 3954), a formula with no fitted constant, on the binding and kinetic energies of Hartree–Fock orbitals from PySCF 2.15.1. Those are in def2-TZVP. The level with the largest share (68%) of the orbital that ωB97X-D3(BJ)'s ion lacks is moved to ωB97M-V's vertical ionisation energy, as is any that lies above that, and the others keep Hartree–Fock's energies, which are often too deep. The rates depend strongly on those levels, so they're rougher than the peak. It's the total over all the ions that a collision gives, but leaves out excitation followed by autoionisation. Orbitals of like energies are listed together. Atoms beyond Ne have that basis uncontracted, and SBKJC core potentials, after Huo and Kim (Chem. Phys. Lett. 319, 576). Ionisation from those cores is left out.", "on_G₀W₀'s_levels": "The same sum, on ωB97X-D3(BJ)'s orbitals in that basis, with their binding energies from PySCF's G₀W₀ (density-fitted, by analytic continuation), and with no level moved. Each estimates a band of the photoelectron spectrum, without spin–orbit coupling, though beyond about 20 eV a real band often breaks up into satellites. Levels that DFT puts deeper than 40 eV only keep DFT's energies, and are marked so. A level's make-up is Löwdin's, in the free atoms' orbitals.", "dipole_and_polarisability": "ωB97M-V without its VV10 term, in PySCF, with all electrons in x2c-TZVPPall and diffuse functions. The polarisability is the electronic part alone, from the dipole in small static fields."}, "checks_against_measurements": ["On 1 measured peak cross section of a transition metal's compound, BEB on Hartree–Fock's levels is off by 0.30 Å² (2.0%), but that is too few to judge. BEB on G₀W₀'s levels is off by 9.7%.", "The rates, and the cross sections away from the peak, aren't checked.", "On 23 measured first photoelectron bands of transition metals' compounds (mostly closed shells), G₀W₀ is off by a mean of 0.25 eV (2.6%) and at most 0.7 eV, which passes the limit of 5% that was set beforehand. Their deeper levels aren't checked.", "On 16 measured polarisabilities (of hydrides, halides, three metallocenes and OsO4), ωB97M-V is off by a mean of 0.31 Å³ (3.6%), which passes the limit of 6% that was set beforehand, as do its trends. It had no case like this one, so this counts as unchecked."], "vertical_ionisation_energy_eV": {"ωB97M-V": 7.54, "PBE0-D3(BJ)": 7.08, "r²SCAN-D4": 6.81, "B2GP-PLYP-D3(BJ)": 7.53, "CCSD(T)": 7.6}, "Hartree–Fock_orbitals_[binding_eV,kinetic_eV,electrons]": [[8.5, 38.7, 2, "moved to the ionisation energy"], [8.8, 37.8, 2], [11.1, 47.0, 2], [11.6, 41.8, 2], [12.5, 53.2, 4], [13.4, 34.8, 4], [14.1, 27.2, 4], [15.7, 33.6, 4], [16.2, 26.4, 6], [16.5, 36.8, 2], [17.0, 43.8, 2], [21.8, 39.6, 4], [25.3, 36.5, 4], [30.9, 46.6, 4], [32.7, 61.6, 2], [34.9, 36.1, 4], [36.1, 47.0, 2], [59.8, 24.3, 2], [305.7, 436.0, 8], [421.7, 601.9, 4], [557.7, 794.4, 2]], "BEB_cross_section_Å²": {"8 eV": 0.103, "10 eV": 0.773, "12 eV": 1.63, "15 eV": 3.62, "20 eV": 8.17, "30 eV": 14.8, "50 eV": 20.6, "70 eV": 22.0, "100 eV": 21.6, "200 eV": 17.3, "500 eV": 10.3, "1000 eV": 6.24}, "its_peak": {"eV": 77, "Å²": 22.1}, "BEB_rate_coefficient_for_Maxwellian_electrons_m³_per_s": {"kT = 2 eV": {"value": 9.5e-16, "with_the_methods'_highest_and_lowest_ionisation_energies": [9.3e-16, 1.3e-15]}, "kT = 3 eV": {"value": 5.8e-15, "with_the_methods'_highest_and_lowest_ionisation_energies": [5.7e-15, 7e-15]}, "kT = 5 eV": {"value": 3.2e-14, "with_the_methods'_highest_and_lowest_ionisation_energies": [3.2e-14, 3.5e-14]}, "kT = 10 eV": {"value": 1.5e-13, "with_the_methods'_highest_and_lowest_ionisation_energies": [1.5e-13, 1.6e-13]}}, "on_G₀W₀'s_levels": {"G₀W₀_levels_[binding_eV,kinetic_eV,electrons,make-up]": [[7.7, 39.7, 2, "72% N 2p"], [8.0, 38.6, 2, "64% N 2p"], [9.9, 51.5, 2, "37% N 2p, 32% O 2p"], [10.5, 43.3, 2, "50% N 2p"], [11.0, 52.8, 4, "74% O 2p"], [12.6, 34.8, 4, "50% C 2p, 32% H 1s"], [13.4, 27.8, 4, "59% C 2p, 38% H 1s"], [14.6, 35.8, 4, "47% C 2p, 26% N 2p"], [15.0, 25.8, 4, "53% C 2p, 26% H 1s"], [15.0, 28.5, 2, "53% C 2p, 27% H 1s"], [15.2, 47.3, 2, "44% O 2p"], [15.6, 33.0, 2, "37% C 2p, 22% H 1s"], [19.4, 40.7, 4, "32% H 1s, 24% C 2p"], [22.4, 37.7, 4, "48% C 2s, 32% H 1s"], [26.5, 47.3, 4, "36% N 2s, 28% C 2s"], [28.3, 70.2, 2, "61% O 2s"], [31.5, 35.8, 4, "94% Y 4p"], [32.0, 38.9, 2, "82% Y 4p"], [52.8, 24.4, 2, "97% Y 4s", "DFT's"], [279.7, 435.6, 8, "99% C 1s", "DFT's"], [390.7, 601.4, 4, "100% N 1s", "DFT's"], [521.4, 793.9, 2, "100% O 1s", "DFT's"]], "BEB_cross_section_Å²": {"8 eV": 0.0691, "10 eV": 0.925, "12 eV": 2.22, "15 eV": 4.82, "20 eV": 10.3, "30 eV": 17.7, "50 eV": 23.9, "70 eV": 25.2, "100 eV": 24.5, "200 eV": 19.4, "500 eV": 11.4, "1000 eV": 6.91}, "its_peak": {"eV": 74, "Å²": 25.2}, "BEB_rate_coefficient_for_Maxwellian_electrons_m³_per_s": {"kT = 2 eV": 1.2e-15, "kT = 3 eV": 7.5e-15, "kT = 5 eV": 4e-14, "kT = 10 eV": 1.9e-13}, "agreement": "Its first level, at 7.71 eV, is 2% above ωB97M-V's vertical ionisation energy. Its peak is 14% above that on Hartree–Fock's levels, and its rate at kT = 3 eV is 30% above theirs."}, "in_ωB97M-V": {"dipole_moment_D": 0.39, "mean_polarisability_Å³": 17.4}, "atoms_in_ωB97X-D3(BJ)_Å": "Y 0.000 0.000 0.000; C -0.573 -1.739 -2.541; N -0.939 -1.564 -1.148; C -1.933 -2.532 -0.737; H -1.438 -1.615 -3.226; H 0.188 -0.994 -2.842; H -0.145 -2.742 -2.745; H -2.204 -2.390 0.324; H -1.576 -3.577 -0.846; H -2.870 -2.451 -1.326; C 0.157 1.326 2.848; N -0.491 0.281 2.079; C -1.435 -0.464 2.884; H 0.724 0.924 3.714; H -0.566 2.064 3.254; H 0.875 1.884 2.220; H -2.243 0.179 3.292; H -1.921 -1.256 2.287; H -0.952 -0.960 3.752; O 1.379 1.225 -0.880; H 2.024 1.787 -1.303", "run_times": ["ωB97X-D3(BJ) relaxations of a neutral species, with its vibrations, and its single points in four functionals and with spin–orbit coupling, and its ions at that structure, its Hartree–Fock orbitals and its dipole in small fields, in PySCF (21 atoms): 1,310 s on 8 vCPUs (AMD EPYC).", "ωB97X-D3(BJ) single points of a neutral and its cation, with the neutral's Hartree–Fock orbitals and G0W0 levels, in PySCF (21 atoms): 205 s on 8 vCPUs (AMD EPYC)."]}